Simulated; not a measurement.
{"formula": "Sc0.733Ti0.267N", "space_group": "Fm-3m", "property": "random alloy", "of": {"alloy": "Sc1-xTixN", "x": 0.267}, "method": {"name": "r²SCAN on a special quasirandom cell of 60 atoms, at 0 K and without the entropy of mixing", "program": "The DFT code, and icet 4.0 for the arrangement", "known_error": "We have no test on such alloys, and in our tests on six alloys of two metals, the mixing energy missed the measured or fitted one by 17 meV per atom on average, and by 48 in Cu–Au."}, "notes": ["Sc and Ti differ by an odd number of valence electrons. The cell has no spin and no defect to compensate that, where a real alloy may trap or compensate its carriers.", "Neither end member was found to have moments, and the cell was calculated without spin.", "The distances are means over each shared site's 6 nearest atoms.", "The formation energy is relative to hcp Sc (ferromagnetic in r²SCAN, unlike the real metal; the moments lower it by about 40 meV per atom), ω-Ti (lower in r²SCAN than its usual form) and N₂ molecules.", "Our list of phases has no other structure of this formula, so none was compared."], "caution": "Some of these results are doubtful; see the notes after them.", "values": {"mixing_energy_meV_per_atom": 3.6, "interaction_parameter_eV_per_shared_site": 0.037, "formation_energy_eV_per_atom": -2.113, "density_g_per_cm3": 4.6, "volume_Å3_per_atom": 10.77, "volume_above_vegards_law_percent": -0.7, "mean_nearest_neighbour_distances_Å": {"Sc–N": 2.22, "Ti–N": 2.17}}, "structure": {"cell": {"a": 4.417}, "sites": [[{"Sc": 0.733, "Ti": 0.267}, "4a", 0, 0, 0], ["N", "4b", 0.5, 0.5, 0.5]], "relaxed_in": "r²SCAN", "starting_structure": "one between the relaxed ScN and TiN, both begun in the structure of ScN, which is a measured one from the Crystallography Open Database"}, "ground_state": {"method": "r²SCAN", "program": "dft", "energy_above_hull_meV_per_atom": 8}, "notes_on_the_results": {"notes": ["The cell has no gap in r²SCAN, so HSE06 wasn't run.", "Among measured and predicted phases the hull is of Sc5TiN6 (C2/m) and ScTiN2 (R-3m), and lies 4 meV per atom below the end members in this structure, from which the mixing energy is taken.", "The mixing energy takes the end members on the cell's own k-points, and would be 3.5 meV per atom with them on their usual meshes. In our tests on small cells of metals, the k-points left errors of up to 4 meV per atom in the mixing energy.", "The structure is the supercell's average, in ScN's symmetry, and the atoms lie up to 0.09 Å from its sites. A learned potential took the relaxation's first steps, and DFT finished it."]}, "run_times": {"this_property": ["r²SCAN single point, 11 runs (2 atoms): from 1 s (7×7×7 k-mesh, spin-polarised) to 10 s (4,500 k-points) on 4 vCPUs, summing to 36 s.", "r²SCAN single point (60 atoms, 150 k-points): 2.7 min on 16 vCPUs (AMD EPYC).", "r²SCAN relaxation, 3 runs (2 atoms): from 2 s (9×9×9 k-mesh, 4 steps) to 6 s (22×22×22 k-mesh, 3 steps) on 4 vCPUs, summing to 13 s.", "r²SCAN relaxation (60 atoms, 80 k-points, 5 steps): 12 min on 16 vCPUs (Intel Xeon).", "r²SCAN single point with band energies, 3 runs (2 atoms): from 1 s (10×10×10 k-mesh, bands at 12 k-points) to 2 s (13×13×13 k-mesh, bands at 332 k-points) on 4 vCPUs (Intel Xeon), summing to 5 s.", "The learned potential PET-MAD, first guess at the structure, which DFT may not use (2 atoms): 11 s on 4 vCPUs (AMD EPYC).", "The learned potential PET-MAD, relaxations of the shaken end members, with the choice of their supercell (60 atoms): 31 s on 4 vCPUs (AMD EPYC).", "icet and the learned potential PET-MAD, search for a special quasirandom structure, and its relaxation to start DFT from (60 atoms): 22 s on 4 vCPUs (AMD EPYC).", "Together these used 4.2 vCPU-hours.", "Its runs, timed or not, include those on its pure end members."]}}